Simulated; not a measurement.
{"formula": "Ni7Pd5", "space_group": "C2/m", "property": "a calculation that gave no result", "of": {"calculation": "a search for hops corrected by DFT", "settings": {"ion": "Ni", "by": "interstitial", "directions": 1}}, "method": {"name": "a search for hops corrected by DFT, for the crystal as relaxed in r²SCAN", "program": "UPET 0.3.1, and the DFT code"}, "notes": ["The remaining notes are on the crystal's structure and ground state.", "r²SCAN can give a metal moments that are too large, or that the real one lacks, and can choose the wrong order."], "structure": {"cell": {"a": 13.344, "b": 2.651, "c": 9.717, "beta": 117.99}, "sites": [["Ni", "2a", 0, 0, 0], ["Ni", "4i", 0.1296, 0, 0.7455], ["Ni", "4i", 0.1661, 0, 0.495], ["Ni", "4i", 0.4705, 0, 0.7446], ["Pd", "2d", 0, 0.5, 0.5], ["Pd", "4i", 0.1994, 0, 0.258], ["Pd", "4i", 0.3404, 0, 0.0082]], "relaxed_in": "r²SCAN", "starting_structure": "a calculated one from the Alexandria database"}, "ground_state": {"method": "r²SCAN", "program": "dft", "energy_above_hull_meV_per_atom": 68, "magnetic_order": "ferromagnetic"}, "notes_on_the_results": {"notes": ["No barrier is given for interstitial Ni, since one candidate hop's saddle wasn't reached or wasn't sought, and the learned potential's rough energy halfway along it, 0.19 eV in this supercell, leaves open that this hop gives a lower path, once 0.16 eV is allowed for that energy's error. The search ran in the learned potential PET-OMat, in a supercell of 60 atoms that repeats every 9.4 Å, with the crystal's lattice held. The interstitial is neutral, since the crystal is a metal. As the potential relaxes it in this supercell, without DFT, the interstitial can rest in several forms. Form A is a pair of Ni atoms 2.15 Å apart that share one Ni1 site. Form B, which is 0.11 eV higher, is a pair of Ni atoms 4.04 Å apart that share one Ni1 site (1 atom of Pd has moved 1.7 Å). Form C, which is 0.54 eV higher, is spread out, with 3 Ni atoms off their sites in place of 2, whose sites span 4.54 Å (1 atom of Pd has moved 2.4 Å). Form D, which is 0.79 eV higher, is at (0.18, 0.50, 0.45), with 4 Ni at 2.12 to 2.23 Å and 4 Pd at 2.44 to 2.54 Å. In r²SCAN, form A is the lowest, and form B is 0.13 eV higher. Energies are counted from the interstitial's lowest form, and the potential's values, in the same supercell, are in brackets. Those values, all of the potential's other figures below and the lengths of the hops come from structures that the potential relaxed and DFT didn't. The interstitial's hop calculated in r²SCAN is one from form A to form A, in which 4 atoms move together, by 1.86, 1.86, 1.07 and 1.07 Å, with its saddle at 0.36 eV (0.32). The potential's own energies, on structures that it relaxed and DFT didn't, give 0.32 eV in this supercell. Taken as they stand, DFT's give a path along b at 0.36 eV. That figure is at best an upper limit, and doesn't count as a value. The potential's own figures are also in doubt, since the top of a hop that may decide the barrier changes from 0.32 to 0.10 eV between supercells of 60 and 300 atoms. Within one search, any second potential only recalculates the energies, with no atom moved, and its figures aren't given here."]}, "run_times": {"this_calculation": ["The learned potential PET-OMat, relaxations and nudged elastic bands for an interstitial's hops, then single points of the smaller cell in MACE-MPA-0 (61 atoms, at least 16 paths, minima and saddles relaxed again with 301 atoms): 3.3 h on 16 vCPUs (AMD EPYC).", "The learned potential PET-OMat, finite-difference Hessian to precondition DFT's steps, 3 runs (61 atoms): 54 to 57 s each on 4 vCPUs (AMD EPYC), summing to 2.8 min.", "r²SCAN single point, 7 runs (61 atoms, 80 k-points, spin-polarised): 3.2 to 13 min each on 16 vCPUs, summing to 56 min.", "Together these used 68 vCPU-hours."]}}